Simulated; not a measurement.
{"molecule": "InCl2(StBu)", "what": "The cross section and rate for the ionisation of (tert-butanethiolato)dichloroindium by electrons, with its polarisability, in the gas", "formula": "C4H9Cl2InS", "ligands": {"StBu": "tert-butanethiolato"}, "about": "Each species is calculated as one molecule in vacuum, in its lowest form found. Molecules are chosen to fill series, and some have never been made.", "series": ["The ions of MCl2(StBu), in the gas", "The ions of InCl2X, in the gas"], "method": {"structure": "The lowest form found of the neutral, a singlet, from starts that the learned potential OrbMol-v2 proposed. It was relaxed in ωB97X-D3(BJ), in PySCF.", "cross_section": "The binary-encounter-Bethe (BEB) model of Kim and Rudd (Phys. Rev. A 50, 3954), a formula with no fitted constant, on the binding and kinetic energies of Hartree–Fock orbitals from PySCF 2.15.1. Those are in def2-TZVP. The level with the largest share (96%) of the orbital that ωB97X-D3(BJ)'s ion lacks is moved to ωB97M-V's vertical ionisation energy, as is any that lies above that, and the others keep Hartree–Fock's energies, which are often too deep. The rates depend strongly on those levels, so they're rougher than the peak. It's the total over all the ions that a collision gives, but leaves out excitation followed by autoionisation. Orbitals of like energies are listed together. Atoms beyond Ne have that basis uncontracted, and SBKJC core potentials, after Huo and Kim (Chem. Phys. Lett. 319, 576). Ionisation from those cores is left out.", "on_G₀W₀'s_levels": "The same sum, on ωB97X-D3(BJ)'s orbitals in that basis, with their binding energies from PySCF's G₀W₀ (density-fitted, by analytic continuation), and with no level moved. Each estimates a band of the photoelectron spectrum, without spin–orbit coupling, though beyond about 20 eV a real band often breaks up into satellites. Levels that DFT puts deeper than 40 eV only keep DFT's energies, and are marked so. A level's make-up is Löwdin's, in the free atoms' orbitals.", "dipole_and_polarisability": "ωB97M-V without its VV10 term, in PySCF, with all electrons in x2c-TZVPPall and diffuse functions. The polarisability is the electronic part alone, from the dipole in small static fields."}, "checks_against_measurements": ["On 13 measured peak cross sections of main-group molecules (etchants, CO2 and halides of Si, Ga, Ge and Sn), BEB on Hartree–Fock's levels is off by a mean of 1.54 Å² (20.6%), and it misses the limits that were set beforehand (20% in values, 50% in their differences, and 85% of those with the right sign). Its mean signed error is -9.8%, and its largest is 3.71 Å². Its differences between related molecules are 38% off, and 10 of the 11 that are clearly not zero have the right sign. On those 13, BEB on G₀W₀'s levels is off by 22.7%, and misses the limits too. On 7 more (alcohols, oxides of nitrogen and C2H2), which are too few to judge, the two are off by 12.5% and 20.6%, or 16.1% and 19.5% with a rough value for SiMe4.", "The rates, and the cross sections away from the peak, aren't checked.", "On 240 measured photoelectron bands up to 20 eV, of 50 small closed-shell molecules with no metal (matched in order), G₀W₀ is off by a mean of 0.24 eV (1.6%) and at most 1.0 eV, which passes the limit of 3% that was set beforehand. On 58 measured first bands of closed shells, many with heavy atoms, G₀W₀ is off by a mean of 0.15 eV (1.3%) and at most 0.5 eV, which passes the limit of 3% that was set beforehand. Radicals' aren't checked.", "On 16 measured polarisabilities (of hydrides, halides, three metallocenes and OsO4), ωB97M-V is off by a mean of 0.31 Å³ (3.6%), which passes the limit of 6% that was set beforehand, as do its trends. It had no case like this one, so this counts as unchecked."], "vertical_ionisation_energy_eV": {"ωB97M-V": 9.41, "PBE0-D3(BJ)": 9.26, "r²SCAN-D4": 9.19, "B2GP-PLYP-D3(BJ)": 9.38}, "Hartree–Fock_orbitals_[binding_eV,kinetic_eV,electrons]": [[10.2, 21.4, 2, "moved to the ionisation energy"], [11.1, 25.9, 2], [12.2, 26.5, 4], [12.4, 23.6, 2], [12.9, 23.2, 4], [13.3, 26.4, 2], [13.7, 32.1, 4], [14.6, 28.3, 2], [15.2, 25.6, 4], [15.6, 23.9, 2], [17.1, 25.0, 6], [20.4, 33.3, 2], [25.3, 24.3, 2], [26.0, 34.8, 4], [28.2, 55.5, 4], [29.7, 118.7, 6], [30.5, 80.5, 4], [30.9, 36.6, 2], [99.1, 89.6, 6], [146.3, 59.7, 2], [306.2, 435.9, 8]], "BEB_cross_section_Å²": {"10 eV": 0.111, "12 eV": 0.6, "15 eV": 2.89, "20 eV": 8.18, "30 eV": 15.5, "50 eV": 21.7, "70 eV": 23.0, "100 eV": 22.3, "200 eV": 17.7, "500 eV": 10.4, "1000 eV": 6.34}, "its_peak": {"eV": 74, "Å²": 23.0}, "BEB_rate_coefficient_for_Maxwellian_electrons_m³_per_s": {"kT = 2 eV": {"value": 4.6e-16, "with_the_methods'_highest_and_lowest_ionisation_energies": [4.6e-16, 5e-16]}, "kT = 3 eV": {"value": 4.1e-15, "with_the_methods'_highest_and_lowest_ionisation_energies": [4.1e-15, 4.3e-15]}, "kT = 5 eV": {"value": 2.9e-14, "with_the_methods'_highest_and_lowest_ionisation_energies": [2.9e-14, 2.9e-14]}, "kT = 10 eV": {"value": 1.6e-13, "with_the_methods'_highest_and_lowest_ionisation_energies": [1.6e-13, 1.6e-13]}}, "on_G₀W₀'s_levels": {"G₀W₀_levels_[binding_eV,kinetic_eV,electrons,make-up]": [[9.6, 22.4, 2, "85% S 3p"], [10.6, 27.5, 2, "50% S 3p, 32% Cl 3p"], [11.5, 25.7, 6, "76% Cl 3p"], [12.0, 22.4, 2, "87% Cl 3p"], [12.2, 25.4, 2, "58% Cl 3p"], [12.4, 28.2, 2, "52% Cl 3p, 26% C 2p"], [12.7, 33.7, 2, "71% C 2p, 26% H 1s"], [12.8, 30.1, 2, "45% C 2p, 29% Cl 3p"], [13.7, 28.9, 2, "56% C 2p, 41% H 1s"], [14.3, 26.6, 4, "55% C 2p, 32% H 1s"], [14.6, 23.4, 2, "39% Cl 3p"], [15.9, 25.4, 6, "60% C 2p, 23% H 1s"], [18.3, 34.2, 2, "31% C 2p, 25% C 2s"], [21.8, 29.1, 2, "45% S 3s"], [22.9, 35.4, 4, "46% C 2s, 32% H 1s"], [23.8, 66.9, 2, "48% Cl 3s, 44% In 4d"], [24.4, 72.8, 2, "51% In 4d, 42% Cl 3s"], [25.7, 107.1, 2, "87% In 4d"], [25.7, 121.1, 4, "100% In 4d"], [26.0, 64.7, 4, "50% In 4d, 42% Cl 3s"], [26.4, 34.2, 2, "54% C 2s"], [86.6, 89.8, 6, "100% In 4p", "DFT's"], [129.8, 60.5, 2, "99% In 4s", "DFT's"], [280.2, 435.5, 8, "99% C 1s", "DFT's"]], "BEB_cross_section_Å²": {"10 eV": 0.0633, "12 eV": 0.773, "15 eV": 3.92, "20 eV": 9.98, "30 eV": 18.2, "50 eV": 24.8, "70 eV": 25.9, "100 eV": 25.0, "200 eV": 19.6, "500 eV": 11.5, "1000 eV": 6.97}, "its_peak": {"eV": 70, "Å²": 25.9}, "BEB_rate_coefficient_for_Maxwellian_electrons_m³_per_s": {"kT = 2 eV": 5.9e-16, "kT = 3 eV": 5.2e-15, "kT = 5 eV": 3.5e-14, "kT = 10 eV": 1.8e-13}, "agreement": "Its first level, at 9.63 eV, is 2% above ωB97M-V's vertical ionisation energy. Its peak is 13% above that on Hartree–Fock's levels, and its rate at kT = 3 eV is 26% above theirs."}, "in_ωB97M-V": {"dipole_moment_D": 3.76, "mean_polarisability_Å³": 20.3}, "atoms_in_ωB97X-D3(BJ)_Å": "In 0.000 0.000 0.000; Cl -0.882 2.068 0.503; Cl 0.702 -1.152 1.873; C 0.906 -2.867 -3.567; C 0.853 -2.390 -2.109; C 2.265 -2.305 -1.528; C -0.029 -3.325 -1.279; S 0.095 -0.708 -2.212; H 1.350 -3.875 -3.607; H 1.521 -2.194 -4.183; H -0.102 -2.915 -4.005; H 2.888 -1.605 -2.106; H 2.741 -3.299 -1.559; H 2.252 -1.980 -0.476; H 0.383 -4.347 -1.306; H -1.055 -3.353 -1.675; H -0.067 -3.015 -0.223", "run_times": ["ωB97X-D3(BJ) relaxations of a neutral species, with its vibrations, and its single points in four functionals and with spin–orbit coupling, and its ions at that structure, its Hartree–Fock orbitals and its dipole in small fields, in PySCF (17 atoms): 1,222 s on 8 vCPUs (AMD EPYC).", "ωB97X-D3(BJ) single points of a neutral and its cation, with the neutral's Hartree–Fock orbitals and G0W0 levels, in PySCF (17 atoms): 362 s on 8 vCPUs (Intel Xeon)."]}